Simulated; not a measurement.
{"material": "amorphous SiO₂/largely crystalline HfO₂ with an oxide layer of 75% Ce and 25% Ac", "family": "dipole layers between amorphous silica and largely crystalline hafnia", "design": {"dopant": "Ac", "codopant": "Ce", "share": 75}, "added_cations_1e14_per_cm2": {"Ac": 1.81, "Ce": 5.44}, "method": "Learned potentials made this structure. NEP89 quenched the two films, and PET-MAD relaxed them, and then, with every mass set to 25 u, melted the middle of the stack at 5000 K, held it at 3200 K for 4.5 ps, cooled it to 1400 K in 9 ps and then to 100 K, and relaxed it. r²SCAN at 500 eV (PAW, Γ point, dipole correction) then relaxed it for up to 12 steps, towards 0.12 eV/Å. Atoms tagged 0 stayed where the potentials put them, and those tagged 2 moved as one body. The undoped stacks' and crystalline oxides' values were calculated beforehand in the DFT code, with the same PAW files. A threshold shift is the vacuum step of a blank, which is the same stack with a layer of HfO₂, less this stack's.", "check_against_measurements": "This method missed its check: for six elements, differences between mean shifts were 0.32 V off, where 0.25 was allowed and predicting no change gives 0.44. That supports a large change's direction, and not its size. The other quantities are unchecked. No measured shift was compared for Ac. No measured shift was compared for Ce.", "limits": "There is no silicon channel, gate metal or fixed charge, and the layer was put at the interface by hand. The potentials have no explicit long-range electrostatics. PET-MAD's energies favour large dipoles more than r²SCAN's do, so it probably exaggerates differences between layers. The slab's free faces can set its gap. The melt's height is fixed by an assumed volume for each oxide, which the added thickness mostly repeats.", "note": "This is one small glass. Its step scatters from glass to glass by 0.6 to 1.2 V, depending on the layer, so only the mean of many is a prediction. A state's shares are as the DFT code divides it among the atoms, and another division would give other shares.", "zero_of_the_shifts": "The blank only adds HfO₂ to HfO₂, which should shift nothing, yet its vacuum step lies 0.26 ± 0.05 V from that of the stack with no layer, for an unknown cause. So the zero of these shifts is unsure by about that much, and those from the blank were mostly more negative than the measured ones.", "threshold_shift_of_all_cells_V": {"mean": -0.595, "standard_error": 0.069, "cells": 121, "mean_from_the_stack_with_no_layer": -0.328}, "r2SCAN": {"vacuum_step_hafnia_less_silica_eV": -0.268, "slab_gap_eV": 0.66, "highest_filled_state_shares": {"Si": 0.0, "O": 0.95, "Hf": 0.04, "Ce": 0.0, "Ac": 0.0}, "lowest_empty_state_shares": {"Si": 0.0, "O": 0.03, "Hf": 0.0, "Ce": 0.97, "Ac": 0.0}, "threshold_shift_V": -1.516, "largest_force_left_eV_per_angstrom": 0.083, "dopants": {"Ac": {"effective_coordination_number": 5.68, "oxygen_bond_angstrom": 2.503, "share_of_its_oxygens_on_Si": 0.58, "share_of_its_oxygens_on_Hf": 0.42}, "Ce": {"effective_coordination_number": 4.73, "oxygen_bond_angstrom": 2.195, "share_of_its_oxygens_on_Si": 0.59, "share_of_its_oxygens_on_Hf": 0.36}}, "Si_O_Si_bridges": 38, "oxygens_on_one_Si": 20, "O_O_bonds": 0}, "structure_from_the_learned_potentials": {"cell_angstrom": [10.5, 10.5, 30.0], "elements": "Si Si Si O O Si O Si O O O O O Si O Si O Si O O O Si O O Si O O O O O Si Si Si O Si Si O Si O O O O Si O Si O O O O O Si Si O O O Si Si O O O Si O O Si O O O O O O O O O O Hf O Hf Hf Hf O O Hf O O O O O O Hf Hf O Hf Hf O O Hf Hf O O Hf Hf Hf O O O Hf O Hf O Hf Hf O O O O O Hf O O Hf O O O O O O O O O O Hf O O O O O Hf O O Hf O O O Hf O O Ce O Ce O Ce O O Ce O Ce O O O O Ce O O Ac Ac O O", "tags": "01111111100001010101110111110010001100111110011111000000000100001001011121112222112112211221212212122121211122121112112211112121121122212122222111111111111111111111111", "positions_angstrom": [[6.223, 4.49, 6.786], [5.743, 4.2, 9.834], [8.24, 3.198, 11.363], [0.581, 1.851, 13.428], [7.173, 9.651, 13.475], [2.528, 4.0, 10.551], [1.321, 4.527, 9.569], [7.994, 1.699, 16.291], [8.14, 3.261, 16.779], [4.187, 0.811, 6.136], [7.568, 8.087, 6.237], [6.368, 3.982, 8.314], [7.666, 4.291, 6.038], [3.744, 7.395, 17.066], [9.73, 7.758, 7.718], [3.69, 10.427, 11.828], [4.166, 2.169, 8.33], [9.077, 7.561, 15.892], [9.373, 4.705, 7.973], [8.444, 1.742, 11.954], [2.648, 9.469, 11.086], [2.468, 6.639, 11.938], [4.89, 8.663, 6.591], [2.13, 2.597, 11.274], [6.275, 9.006, 12.32], [5.968, 5.671, 10.493], [6.375, 7.396, 12.416], [6.637, 9.463, 10.816], [3.679, 10.112, 8.429], [10.27, 10.38, 7.446], [6.932, 9.445, 9.233], [9.988, 9.17, 8.46], [6.169, 7.696, 7.046], [6.127, 0.39, 8.611], [5.366, 6.24, 11.893], [2.05, 2.16, 12.865], [9.416, 6.224, 5.689], [9.2, 7.764, 6.184], [9.442, 3.579, 10.264], [4.083, 4.039, 10.031], [1.916, 6.822, 13.432], [0.021, 9.428, 11.565], [1.207, 8.872, 10.685], [8.571, 9.499, 9.137], [10.389, 3.931, 8.985], [3.974, 7.043, 11.559], [6.55, 5.657, 15.472], [6.706, 3.225, 10.714], [2.355, 5.025, 11.802], [2.965, 0.816, 12.942], [9.216, 4.729, 6.342], [3.746, 9.859, 6.809], [6.428, 7.874, 8.67], [5.076, 3.48, 6.181], [2.205, 9.547, 6.268], [0.645, 10.102, 6.113], [0.906, 2.618, 6.443], [0.977, 9.071, 9.08], [0.717, 1.18, 5.641], [2.61, 3.205, 13.944], [3.995, 2.358, 6.71], [5.842, 6.102, 6.748], [2.51, 2.918, 6.317], [4.596, 0.791, 9.092], [4.41, 0.84, 10.684], [0.59, 2.769, 8.063], [10.373, 3.712, 5.766], [1.333, 7.247, 10.949], [10.183, 8.895, 5.418], [5.072, 5.133, 13.033], [4.779, 9.571, 12.668], [8.631, 6.299, 16.896], [9.858, 4.688, 22.76], [7.666, 0.359, 17.139], [8.536, 4.527, 18.412], [4.781, 6.031, 20.849], [1.109, 0.553, 23.053], [6.358, 8.461, 24.15], [2.854, 3.214, 24.152], [6.358, 9.935, 22.761], [4.643, 3.353, 20.811], [9.927, 2.033, 20.359], [6.357, 1.962, 22.567], [1.106, 0.858, 20.911], [3.299, 8.442, 18.244], [4.606, 1.918, 24.525], [1.108, 1.923, 24.525], [4.512, 0.776, 20.917], [6.277, 2.184, 20.398], [9.858, 3.216, 24.153], [2.859, 9.938, 22.767], [9.801, 7.403, 20.395], [6.355, 3.213, 24.152], [6.777, 1.711, 15.172], [1.108, 7.171, 24.526], [9.861, 8.465, 24.154], [4.615, 9.986, 19.157], [2.858, 1.965, 22.567], [4.732, 0.206, 16.968], [4.608, 0.551, 23.052], [4.605, 5.799, 23.046], [8.103, 10.023, 19.211], [6.361, 7.211, 22.563], [7.608, 8.349, 15.992], [8.104, 1.918, 24.524], [6.571, 6.893, 17.101], [9.973, 5.829, 19.057], [2.815, 2.029, 20.504], [8.109, 7.168, 24.519], [1.107, 5.804, 23.05], [6.502, 7.289, 20.455], [1.104, 4.365, 24.579], [1.076, 3.335, 20.777], [2.886, 3.428, 18.926], [0.405, 4.744, 14.499], [4.606, 4.359, 24.573], [1.168, 4.703, 19.378], [1.09, 6.07, 20.981], [9.864, 1.967, 22.569], [2.858, 8.463, 24.152], [9.422, 8.539, 18.729], [9.752, 0.699, 18.876], [5.464, 3.05, 18.433], [8.01, 8.657, 20.759], [8.106, 4.36, 24.575], [8.023, 3.266, 19.915], [9.86, 9.938, 22.766], [8.135, 6.135, 20.954], [1.171, 8.462, 20.106], [6.357, 4.685, 22.76], [2.808, 7.433, 20.457], [8.178, 0.881, 20.91], [4.609, 7.166, 24.519], [2.856, 7.214, 22.565], [9.868, 7.217, 22.566], [1.781, 1.336, 16.426], [8.107, 5.8, 23.048], [2.801, 5.912, 19.144], [2.855, 4.687, 22.764], [8.108, 0.549, 23.052], [4.61, 9.608, 24.577], [8.106, 9.61, 24.578], [1.11, 9.613, 24.582], [4.58, 4.735, 19.262], [6.302, 0.546, 19.244], [9.159, 7.049, 14.315], [6.091, 9.96, 15.6], [3.014, 0.748, 18.873], [6.43, 3.999, 14.471], [4.553, 8.552, 20.563], [2.879, 5.169, 14.848], [2.537, 6.899, 16.162], [6.394, 8.435, 18.627], [0.521, 2.802, 15.723], [4.653, 6.1, 17.539], [3.753, 2.283, 17.082], [10.297, 3.372, 18.486], [2.109, 4.039, 16.524], [6.731, 5.679, 18.83], [8.336, 4.353, 12.558], [10.096, 5.805, 13.012], [4.968, 8.075, 16.167], [9.38, 1.337, 15.502], [9.421, 0.119, 13.234], [0.909, 9.691, 17.888], [10.298, 8.549, 16.108], [4.632, 3.687, 15.563]]}, "structure_after_r2SCAN": {"cell_angstrom": [10.5, 10.5, 30.0], "elements": "Si Si Si O O Si O Si O O O O O Si O Si O Si O O O Si O O Si O O O O O Si Si Si O Si Si O Si O O O O Si O Si O O O O O Si Si O O O Si Si O O O Si O O Si O O O O O O O O O O Hf O Hf Hf Hf O O Hf O O O O O O Hf Hf O Hf Hf O O Hf Hf O O Hf Hf Hf O O O Hf O Hf O Hf Hf O O O O O Hf O O Hf O O O O O O O O O O Hf O O O O O Hf O O Hf O O O Hf O O Ce O Ce O Ce O O Ce O Ce O O O O Ce O O Ac Ac O O", "tags": "01111111100001010101110111110010001100111110011111000000000100001001011121112222112112211221212212122121211122121112112211112121121122212122222111111111111111111111111", "positions_angstrom": [[6.223, 4.49, 6.786], [5.817, 4.235, 9.843], [8.31, 3.258, 11.397], [0.732, 1.984, 13.408], [7.239, 9.833, 13.386], [2.593, 4.06, 10.506], [1.337, 4.54, 9.552], [8.275, 1.981, 16.179], [8.413, 3.553, 16.613], [4.187, 0.811, 6.136], [7.568, 8.087, 6.237], [6.368, 3.982, 8.314], [7.666, 4.291, 6.038], [4.048, 7.674, 16.904], [9.73, 7.758, 7.718], [3.715, 10.484, 11.855], [4.166, 2.169, 8.33], [9.373, 7.855, 15.708], [9.373, 4.705, 7.973], [8.535, 1.858, 12.082], [2.556, 9.597, 11.189], [2.63, 6.729, 11.806], [4.89, 8.663, 6.591], [2.24, 2.674, 11.264], [6.328, 9.108, 12.292], [6.112, 5.713, 10.455], [6.491, 7.5, 12.375], [6.62, 9.53, 10.776], [3.679, 10.112, 8.429], [10.27, 10.38, 7.446], [6.931, 9.459, 9.212], [9.988, 9.17, 8.46], [6.169, 7.696, 7.046], [6.127, 0.39, 8.611], [5.49, 6.36, 11.806], [2.2, 2.299, 12.87], [9.416, 6.224, 5.689], [9.2, 7.764, 6.184], [9.48, 3.58, 10.265], [4.154, 4.112, 9.995], [2.139, 6.984, 13.308], [-0.065, 9.254, 11.567], [1.194, 8.885, 10.685], [8.571, 9.499, 9.137], [10.389, 3.931, 8.985], [4.112, 7.133, 11.36], [6.838, 5.93, 15.298], [6.77, 3.274, 10.754], [2.461, 5.119, 11.733], [3.14, 0.968, 12.985], [9.216, 4.729, 6.342], [3.746, 9.859, 6.809], [6.428, 7.874, 8.67], [5.076, 3.48, 6.181], [2.205, 9.547, 6.268], [0.645, 10.102, 6.113], [0.906, 2.618, 6.443], [0.977, 9.071, 9.08], [0.717, 1.18, 5.641], [2.742, 3.402, 13.903], [3.995, 2.358, 6.71], [5.842, 6.102, 6.748], [2.51, 2.918, 6.317], [4.596, 0.791, 9.092], [4.416, 0.858, 10.677], [0.59, 2.769, 8.063], [10.373, 3.712, 5.766], [1.451, 7.266, 10.837], [10.183, 8.895, 5.418], [5.156, 5.308, 12.986], [4.8, 9.574, 12.639], [8.959, 6.593, 16.701], [10.2, 5.027, 22.591], [7.899, 0.653, 17.022], [8.859, 4.841, 18.261], [5.115, 6.362, 20.664], [1.45, 0.892, 22.884], [6.699, 8.8, 23.98], [3.195, 3.554, 23.983], [6.699, 10.274, 22.591], [5.008, 3.692, 20.642], [10.256, 2.33, 20.195], [6.699, 2.302, 22.398], [1.439, 1.181, 20.738], [3.632, 8.725, 18.083], [4.947, 2.257, 24.356], [1.449, 2.262, 24.356], [4.843, 1.118, 20.753], [6.615, 2.485, 20.25], [10.199, 3.556, 23.983], [3.2, 10.277, 22.597], [10.145, 7.723, 20.226], [6.696, 3.552, 23.982], [7.101, 1.957, 15.015], [1.449, 7.51, 24.356], [10.202, 8.805, 23.985], [4.942, 10.292, 19.029], [3.2, 2.304, 22.397], [5.008, 0.492, 16.857], [4.949, 0.89, 22.882], [4.947, 6.138, 22.876], [8.447, 10.328, 19.054], [6.702, 7.55, 22.394], [7.921, 8.651, 15.837], [8.445, 2.257, 24.354], [6.878, 7.169, 16.933], [10.289, 6.134, 18.896], [3.128, 2.344, 20.349], [8.45, 7.507, 24.35], [1.448, 6.143, 22.88], [6.841, 7.606, 20.299], [1.445, 4.704, 24.409], [1.376, 3.66, 20.566], [3.221, 3.734, 18.769], [0.513, 4.968, 14.351], [4.948, 4.698, 24.404], [1.497, 5.023, 19.174], [1.43, 6.385, 20.793], [10.205, 2.306, 22.399], [3.2, 8.802, 23.983], [9.755, 8.837, 18.535], [10.076, 1.018, 18.69], [5.768, 3.318, 18.251], [8.351, 8.974, 20.589], [8.447, 4.7, 24.405], [8.368, 3.566, 19.735], [10.202, 10.277, 22.596], [8.462, 6.446, 20.763], [1.506, 8.78, 19.938], [6.698, 5.024, 22.591], [3.136, 7.74, 20.297], [8.526, 1.199, 20.744], [4.95, 7.505, 24.349], [3.198, 7.554, 22.396], [10.21, 7.556, 22.397], [2.09, 1.635, 16.329], [8.448, 6.139, 22.878], [3.141, 6.217, 18.967], [3.196, 5.026, 22.594], [8.449, 0.888, 22.883], [4.951, 9.947, 24.408], [8.448, 9.949, 24.408], [1.451, 9.952, 24.413], [4.915, 5.046, 19.106], [6.633, 0.823, 19.127], [9.395, 7.323, 14.123], [6.367, 10.235, 15.516], [3.339, 1.053, 18.732], [6.71, 4.217, 14.366], [4.874, 8.875, 20.421], [3.194, 5.409, 14.722], [2.844, 7.2, 15.979], [6.701, 8.718, 18.446], [0.762, 3.086, 15.682], [4.961, 6.372, 17.336], [4.036, 2.564, 16.986], [10.633, 3.708, 18.216], [2.371, 4.369, 16.402], [7.042, 5.957, 18.636], [8.446, 4.513, 12.496], [10.276, 6.003, 12.862], [5.268, 8.353, 15.997], [9.69, 1.561, 15.497], [9.623, 0.168, 13.314], [1.26, 9.984, 17.697], [10.575, 8.889, 15.797], [4.899, 3.94, 15.413]]}, "run_times": ["melt and quench of 2 cells with the learned potential PET-MAD, 64 runs (167 atoms): 2,176 to 5,663 s each on 4 vCPUs (AMD EPYC, Intel Xeon).", "r²SCAN relaxation, 126 runs (167 atoms): 623 to 8,731 s each on 16 vCPUs (AMD EPYC, Intel Xeon).", "HSE06 single point, 4 runs (167 atoms): 1,169 to 1,828 s each on 16 vCPUs (AMD EPYC, Intel Xeon).", "r²SCAN relaxation, with no result as it passed its time limit: 21,604 s on 16 vCPUs (Intel Xeon)."]}